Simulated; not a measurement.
{"formula": "Mn2Au", "space_group": "I4/mmm", "property": "altermagnetism and spin splitting", "method": {"name": "r²SCAN", "program": "dft", "known_error": "Its classing of a given order agreed with a second analysis for all 137 antiferromagnets in our tests, so it is as sure as the calculated order and structure."}, "notes": ["These values belong to the calculated collinear order, which may well not be the real one, and another order would have others.", "The values leave out spin–orbit coupling.", "The remaining notes are on the crystal's structure and ground state.", "r²SCAN can give a metal moments that are too large, or that the real one lacks, and can choose the wrong order.", "r²SCAN's large moments on Mn made several metals' volumes over 5% too large in our tests."], "structure": {"cell": {"a": 3.324, "c": 8.479}, "sites": [["Mn", "4e", 0, 0, 0.3316], ["Au", "2a", 0, 0, 0]], "relaxed_in": "r²SCAN", "starting_structure": "a measured one from the Crystallography Open Database"}, "values": {"is_altermagnet": false, "largest_spin_moment_within_a_sphere_μB": 3.99}, "measured": ["Measured: ordered moment 4 μB (tetragonal I4/mmm, for Mn, neutron powder diffraction).", "Measured: ordered moment 4.56 μB (single crystal, for Mn, 295 K, single-crystal neutron diffraction)."], "ground_state": {"method": "r²SCAN", "program": "dft", "energy_above_hull_meV_per_atom": 0, "magnetic_order": "antiferromagnetic"}, "notes_on_the_results": {"notes": ["In the calculated order, spins are opposed in all of the Mn–Mn pairs at 2.73 Å and in all at 2.86 Å. The real crystal's pattern can be another.", "It isn't an altermagnet, since an inversion takes one spin's atoms to the other's, which makes the two spins' bands the same at every k-point. None of the orders that were searched is one."]}}